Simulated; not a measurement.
{"formula": "RhSb3", "space_group": "Im-3", "property": "the elastic constants, and the bulk, shear and Young's moduli", "method": {"name": "small strains, starting from the crystal as relaxed in r²SCAN+rVV10", "program": "our DFT code", "run_in": "r²SCAN+rVV10", "as_run": ["Our DFT code strained the relaxed crystal, in r²SCAN+rVV10."], "in_general": "The cell is strained slightly along each independent direction, its atoms are relaxed, and the elastic constants are read from the stresses, in the ground state's own method and magnetic order. The moduli are Hill's means for a dense polycrystal at 0 K. They say how a perfect crystal gives at first, and nothing of when it yields or breaks. Our DFT code, VASP or ABINIT gives the forces and stresses, and our own scripts fit the constants to them. Outside our DFT code they also relax the atoms, and they correct VASP's stress for its cutoff."}, "notes": ["Our DFT code strained the relaxed crystal, in r²SCAN+rVV10."], "values": {"bulk_modulus_in_GPa": 102, "shear_modulus_in_GPa": 61, "Young's_modulus_in_GPa": 152}, "structure": {"cell": {"a": 9.276}, "sites": [["Rh", "8c", 0.25, 0.25, 0.25], ["Sb", "24g", 0, 0.1543, 0.3396]], "relaxed_in": "r²SCAN+rVV10", "starting_structure": "a measured one from the Crystallography Open Database"}, "notes_on_the_results": {"notes": ["Elastic constants in GPa (atoms relaxed under strains of about 2%): C₁₁ = 200, C₁₂ = 52.1, C₄₄ = 53.1.", "A polycrystal, by Hill's mean: bulk modulus 102 GPa, shear modulus 60.7 GPa, Young's modulus 152 GPa, Poisson's ratio 0.25."]}, "run_times": {"this_calculation": ["Our DFT code, r²SCAN+rVV10 relaxation in a fixed cell for the elastic constants, 2 runs (16 atoms, 9×9×9 k-mesh, 5 steps): 9.4 to 10 min each on 16 vCPUs (Intel Xeon)."]}}